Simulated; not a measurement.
{"series": "Responses to fields and strains: GaN with 4 B on cation sites, in a cell of 48 formula units, as a film", "what_changes": "the strain", "about": "These values are gathered from the members' own records, and the series may have further members that aren't given here. A pair of members is compared in the methods that have both. The methods disagree on it if two put it in opposite orders, each by more than any stated margin, and it's otherwise too close to tell if one is within that margin. Signs are counted likewise. A percentage is null where the mean size is within the margin. Agreement between methods doesn't show that they're right.", "quantities": [{"quantity": "the wurtzite phase's static permittivity along c", "methods_and_checks": ["DFT, for one domain at 0 K, from structures that the learned potential PET-MAD proposed. Each functional has its own relaxations. Against measurements, the static permittivity of stress-free cells in r²SCAN+rVV10 had errors of +0 to +1% (2 values) in GaN."], "members": [{"member": "-3%", "r²SCAN+rVV10": 10.88, "r²SCAN": 11.09, "PBEsol": 11.25, "LDA": 10.73}, {"member": "-2%", "r²SCAN+rVV10": 10.87, "r²SCAN": 11.04, "PBEsol": 11.3, "LDA": 10.78}, {"member": "-1%", "r²SCAN+rVV10": 10.89, "r²SCAN": 11.03, "PBEsol": 11.36, "LDA": 10.85}, {"member": "0%", "r²SCAN+rVV10": 10.92, "r²SCAN": 11.04, "PBEsol": 11.44, "LDA": 10.93}, {"member": "1%", "r²SCAN+rVV10": 10.97, "r²SCAN": 11.07, "PBEsol": 11.53, "LDA": 11.02}, {"member": "2%", "r²SCAN+rVV10": 11.04, "r²SCAN": 11.13, "PBEsol": 11.63, "LDA": 11.12}, {"member": "3%", "r²SCAN+rVV10": 11.13, "r²SCAN": 11.21, "PBEsol": 11.75, "LDA": 11.23}], "agreement": {"margin": 0.05, "all methods": {"on_each_member's_sign": {"agree": 7, "disagree": 0}, "on_each_pair's_order": {"agree": 10, "disagree": 1, "too_close_to_tell": 10}}, "r²SCAN against r²SCAN+rVV10": {"on_each_member's_sign": {"agree": 7, "disagree": 0}, "on_each_pair's_order": {"agree": 10, "disagree": 0, "too_close_to_tell": 11}, "mean_difference": 0.13, "mean_absolute_difference_as_percent_of_the_mean_size": 1.2, "mean_absolute_difference_in_changes_between_members_as_percent_of_their_mean_size": 50.0}, "PBEsol against r²SCAN+rVV10": {"on_each_member's_sign": {"agree": 7, "disagree": 0}, "on_each_pair's_order": {"agree": 14, "disagree": 0, "too_close_to_tell": 7}, "mean_difference": 0.509, "mean_absolute_difference_as_percent_of_the_mean_size": 4.6, "mean_absolute_difference_in_changes_between_members_as_percent_of_their_mean_size": 98.3}, "LDA against r²SCAN+rVV10": {"on_each_member's_sign": {"agree": 7, "disagree": 0}, "on_each_pair's_order": {"agree": 14, "disagree": 0, "too_close_to_tell": 7}, "mean_difference": -0.00571, "mean_absolute_difference_as_percent_of_the_mean_size": 0.7, "mean_absolute_difference_in_changes_between_members_as_percent_of_their_mean_size": 100.0}}}, {"quantity": "the wurtzite phase's e33, in C/m²", "methods_and_checks": ["DFT, for one domain at 0 K, from structures that the learned potential PET-MAD proposed. Each functional has its own relaxations. This quantity wasn't checked against measurements in GaN."], "members": [{"member": "-3%", "r²SCAN+rVV10": 0.06, "r²SCAN": -0.08, "PBEsol": 0.18, "LDA": 0.29}, {"member": "-2%", "r²SCAN+rVV10": 0.25, "r²SCAN": 0.14, "PBEsol": 0.33, "LDA": 0.42}, {"member": "-1%", "r²SCAN+rVV10": 0.43, "r²SCAN": 0.33, "PBEsol": 0.47, "LDA": 0.55}, {"member": "0%", "r²SCAN+rVV10": 0.6, "r²SCAN": 0.51, "PBEsol": 0.62, "LDA": 0.69}, {"member": "1%", "r²SCAN+rVV10": 0.76, "r²SCAN": 0.69, "PBEsol": 0.76, "LDA": 0.83}, {"member": "2%", "r²SCAN+rVV10": 0.93, "r²SCAN": 0.86, "PBEsol": 0.92, "LDA": 0.97}, {"member": "3%", "r²SCAN+rVV10": 1.09, "r²SCAN": 1.03, "PBEsol": 1.07, "LDA": 1.12}], "agreement": {"margin": 0.015, "all methods": {"on_each_member's_sign": {"agree": 6, "disagree": 1}, "on_each_pair's_order": {"agree": 21, "disagree": 0}}, "r²SCAN against r²SCAN+rVV10": {"on_each_member's_sign": {"agree": 6, "disagree": 1}, "on_each_pair's_order": {"agree": 21, "disagree": 0}, "mean_difference": -0.0914, "mean_absolute_difference_as_percent_of_the_mean_size": 15.5, "mean_absolute_difference_in_changes_between_members_as_percent_of_their_mean_size": 7.3}, "PBEsol against r²SCAN+rVV10": {"on_each_member's_sign": {"agree": 7, "disagree": 0}, "on_each_pair's_order": {"agree": 21, "disagree": 0}, "mean_difference": 0.0329, "mean_absolute_difference_as_percent_of_the_mean_size": 7.0, "mean_absolute_difference_in_changes_between_members_as_percent_of_their_mean_size": 13.4}, "LDA against r²SCAN+rVV10": {"on_each_member's_sign": {"agree": 7, "disagree": 0}, "on_each_pair's_order": {"agree": 21, "disagree": 0}, "mean_difference": 0.107, "mean_absolute_difference_as_percent_of_the_mean_size": 18.2, "mean_absolute_difference_in_changes_between_members_as_percent_of_their_mean_size": 19.0}}}, {"quantity": "the wurtzite phase's d33 with its plane clamped, in pm/V", "methods_and_checks": ["DFT, for one domain at 0 K, from structures that the learned potential PET-MAD proposed. Each functional has its own relaxations. This quantity wasn't checked against measurements in GaN."], "members": [{"member": "-3%", "r²SCAN+rVV10": 0.13, "r²SCAN": -0.18, "PBEsol": 0.4, "LDA": 0.59}, {"member": "-2%", "r²SCAN+rVV10": 0.55, "r²SCAN": 0.31, "PBEsol": 0.75, "LDA": 0.89}, {"member": "-1%", "r²SCAN+rVV10": 0.98, "r²SCAN": 0.78, "PBEsol": 1.13, "LDA": 1.23}, {"member": "0%", "r²SCAN+rVV10": 1.43, "r²SCAN": 1.25, "PBEsol": 1.55, "LDA": 1.61}, {"member": "1%", "r²SCAN+rVV10": 1.91, "r²SCAN": 1.75, "PBEsol": 2.01, "LDA": 2.04}, {"member": "2%", "r²SCAN+rVV10": 2.43, "r²SCAN": 2.28, "PBEsol": 2.53, "LDA": 2.52}, {"member": "3%", "r²SCAN+rVV10": 3.01, "r²SCAN": 2.86, "PBEsol": 3.12, "LDA": 3.06}], "agreement": {"margin": 0.05, "all methods": {"on_each_member's_sign": {"agree": 6, "disagree": 1}, "on_each_pair's_order": {"agree": 21, "disagree": 0}}, "r²SCAN against r²SCAN+rVV10": {"on_each_member's_sign": {"agree": 6, "disagree": 1}, "on_each_pair's_order": {"agree": 21, "disagree": 0}, "mean_difference": -0.199, "mean_absolute_difference_as_percent_of_the_mean_size": 13.3, "mean_absolute_difference_in_changes_between_members_as_percent_of_their_mean_size": 5.3}, "PBEsol against r²SCAN+rVV10": {"on_each_member's_sign": {"agree": 7, "disagree": 0}, "on_each_pair's_order": {"agree": 21, "disagree": 0}, "mean_difference": 0.15, "mean_absolute_difference_as_percent_of_the_mean_size": 10.1, "mean_absolute_difference_in_changes_between_members_as_percent_of_their_mean_size": 5.6}, "LDA against r²SCAN+rVV10": {"on_each_member's_sign": {"agree": 7, "disagree": 0}, "on_each_pair's_order": {"agree": 21, "disagree": 0}, "mean_difference": 0.214, "mean_absolute_difference_as_percent_of_the_mean_size": 14.4, "mean_absolute_difference_in_changes_between_members_as_percent_of_their_mean_size": 13.9}}}, {"quantity": "the wurtzite phase's thickness coupling kt², in %", "methods_and_checks": ["DFT, for one domain at 0 K, from structures that the learned potential PET-MAD proposed. Each functional has its own relaxations. This quantity wasn't checked against measurements in GaN."], "members": [{"member": "-3%", "r²SCAN+rVV10": 0.0, "r²SCAN": 0.0, "PBEsol": 0.1, "LDA": 0.2}, {"member": "-2%", "r²SCAN+rVV10": 0.1, "r²SCAN": 0.0, "PBEsol": 0.2, "LDA": 0.4}, {"member": "-1%", "r²SCAN+rVV10": 0.4, "r²SCAN": 0.3, "PBEsol": 0.5, "LDA": 0.7}, {"member": "0%", "r²SCAN+rVV10": 0.9, "r²SCAN": 0.7, "PBEsol": 0.9, "LDA": 1.1}, {"member": "1%", "r²SCAN+rVV10": 1.5, "r²SCAN": 1.2, "PBEsol": 1.5, "LDA": 1.7}, {"member": "2%", "r²SCAN+rVV10": 2.3, "r²SCAN": 1.9, "PBEsol": 2.2, "LDA": 2.4}, {"member": "3%", "r²SCAN+rVV10": 3.2, "r²SCAN": 2.9, "PBEsol": 3.1, "LDA": 3.3}], "agreement": {"margin": 0.15, "all methods": {"on_each_member's_sign": {"agree": 5, "disagree": 0, "too_close_to_tell": 2}, "on_each_pair's_order": {"agree": 20, "disagree": 0, "too_close_to_tell": 1}}, "r²SCAN against r²SCAN+rVV10": {"on_each_member's_sign": {"agree": 5, "disagree": 0, "too_close_to_tell": 2}, "on_each_pair's_order": {"agree": 20, "disagree": 0, "too_close_to_tell": 1}, "mean_difference": -0.2, "mean_absolute_difference_as_percent_of_the_mean_size": 16.7, "mean_absolute_difference_in_changes_between_members_as_percent_of_their_mean_size": 11.9}, "PBEsol against r²SCAN+rVV10": {"on_each_member's_sign": {"agree": 5, "disagree": 0, "too_close_to_tell": 2}, "on_each_pair's_order": {"agree": 20, "disagree": 0, "too_close_to_tell": 1}, "mean_difference": 0.0143, "mean_absolute_difference_as_percent_of_the_mean_size": 6.0, "mean_absolute_difference_in_changes_between_members_as_percent_of_their_mean_size": 7.3}, "LDA against r²SCAN+rVV10": {"on_each_member's_sign": {"agree": 5, "disagree": 0, "too_close_to_tell": 2}, "on_each_pair's_order": {"agree": 20, "disagree": 0, "too_close_to_tell": 1}, "mean_difference": 0.2, "mean_absolute_difference_as_percent_of_the_mean_size": 16.7, "mean_absolute_difference_in_changes_between_members_as_percent_of_their_mean_size": 6.6}}}, {"quantity": "the wurtzite phase's C33, in GPa", "methods_and_checks": ["DFT, for one domain at 0 K, from structures that the learned potential PET-MAD proposed. Each functional has its own relaxations. Against measurements, the stiffness of stress-free cells in r²SCAN+rVV10 had errors of −2 to +5% (5 values) in GaN."], "members": [{"member": "-3%", "r²SCAN+rVV10": 467.0, "r²SCAN": 454.0, "PBEsol": 453.0, "LDA": 487.0}, {"member": "-2%", "r²SCAN+rVV10": 451.0, "r²SCAN": 441.0, "PBEsol": 434.0, "LDA": 466.0}, {"member": "-1%", "r²SCAN+rVV10": 434.0, "r²SCAN": 426.0, "PBEsol": 415.0, "LDA": 446.0}, {"member": "0%", "r²SCAN+rVV10": 417.0, "r²SCAN": 410.0, "PBEsol": 397.0, "LDA": 426.0}, {"member": "1%", "r²SCAN+rVV10": 399.0, "r²SCAN": 394.0, "PBEsol": 379.0, "LDA": 406.0}, {"member": "2%", "r²SCAN+rVV10": 381.0, "r²SCAN": 377.0, "PBEsol": 361.0, "LDA": 387.0}, {"member": "3%", "r²SCAN+rVV10": 362.0, "r²SCAN": 359.0, "PBEsol": 343.0, "LDA": 367.0}], "agreement": {"margin": 1.5, "all methods": {"on_each_member's_sign": {"agree": 7, "disagree": 0}, "on_each_pair's_order": {"agree": 21, "disagree": 0}}, "r²SCAN against r²SCAN+rVV10": {"on_each_member's_sign": {"agree": 7, "disagree": 0}, "on_each_pair's_order": {"agree": 21, "disagree": 0}, "mean_difference": -7.14, "mean_absolute_difference_as_percent_of_the_mean_size": 1.7, "mean_absolute_difference_in_changes_between_members_as_percent_of_their_mean_size": 9.2}, "PBEsol against r²SCAN+rVV10": {"on_each_member's_sign": {"agree": 7, "disagree": 0}, "on_each_pair's_order": {"agree": 21, "disagree": 0}, "mean_difference": -18.4, "mean_absolute_difference_as_percent_of_the_mean_size": 4.4, "mean_absolute_difference_in_changes_between_members_as_percent_of_their_mean_size": 5.1}, "LDA against r²SCAN+rVV10": {"on_each_member's_sign": {"agree": 7, "disagree": 0}, "on_each_pair's_order": {"agree": 21, "disagree": 0}, "mean_difference": 10.6, "mean_absolute_difference_as_percent_of_the_mean_size": 2.5, "mean_absolute_difference_in_changes_between_members_as_percent_of_their_mean_size": 13.9}}}]}